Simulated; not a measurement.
{"material": "Pm-3m LaSn₃(100) on P6₃/mmc Tb(10-11)", "family": "joints between two conductors", "design": {"substrate": "Tb", "film": "LaSn3", "fit": 1}, "method": "One abrupt interface between two stoichiometric slabs in vacuum, at 0 K, with the film strained to the substrate. Indices are on the axes of each space group's standard setting. Each crystal was relaxed beforehand in r²SCAN+rVV10 in VASP. The learned potential PET-MAD ranked its faces and endings, and with D3 chose the arrangement, and but for magnetic metals and some other magnets set the film's thinning and inner displacements and each slab's far face, which DFT holds as they are. r²SCAN+rVV10 in our DFT code (PAW, 480 eV, dipole correction) relaxed up to 6 Å on each side of the interface, and the same atoms of each slab alone, for up to three pairs of endings. The values are those of the pair with the highest work of separation less the cost of its two cuts, which is the potential's less what the bare slabs gain in DFT.", "check_against_measurements": {"summary": "The works were compared with published values for 30 pairs. The 6 pairs of solid elements, whose values rest on estimated surface energies, were 0.27 J/m² off (root mean square), but the 24 of a metal on a carbide, nitride or boride, mostly measured as liquid drops and then raised by 28% (the median by which the solid metals' calculated surface energies exceed their liquids' measured surface tensions), were 1.3 J/m² too high on average, and their differences hardly beat predicting none (1.15 against 1.26 J/m²). The work functions of 41 faces, nearly all of elements, were 0.31 eV off, and 0.11 eV too low on average. Works between other compounds, and the distance, are unchecked. About a fifth of the library was added after this comparison: most of its magnets, ordered alloys and semimetals, every crystal of over 24 atoms, and those with Pr, Nd or a noble gas.", "properties": {"work of separation": {"bar": "missed, with an error in a change of 1.18 J/m², against a bar of 0.45 and 1.44 for predicting no change", "least_change_taken_as_resolved": "1.45 J/m²"}, "contact potential": {"bar": "missed, with an error in a change of 0.41 eV, against a bar of 0.30 and 0.82 for predicting no change", "least_change_taken_as_resolved": "0.45 eV"}}}, "known_limit": "Where our DFT code holds a lanthanide's 4f shell in the core, it uses pslibrary's PAW files with an added f projector. That projector was set by agreement with VASP, so a repeat in VASP isn't wholly independent.", "warnings": ["The 4f electrons of Tb are held in the core, as for a trivalent atom, by pslibrary's PAW files with an added f projector that was set by agreement with VASP.", "Nothing tests how far the two crystals would react in time, or whether this interface could be grown. Other faces, endings or oxygen contents can give very different values."], "caution": "Some of these results are doubtful; see the notes after them.", "substrate": {"formula": "Tb", "space_group": "P6_3/mmc", "lattice_lengths_A": [3.636, 3.636, 5.632], "face": "(10-11)", "cells_in_the_ending": 1, "outer_planes_before_relaxing": "Tb, Tb at 0.5 Å, Tb at 2.7 Å", "bare_work_function_eV": 3.24}, "film": {"formula": "LaSn3", "space_group": "Pm-3m", "lattice_lengths_A": [4.781, 4.781, 4.781], "face": "(100)", "cells_in_the_ending": 1, "outer_planes_before_relaxing": "Sn₂, LaSn at 2.4 Å", "on_the_relaxed_bare_face": "each element's outermost atom lies at a depth of 0.0 Å for Sn and 2.5 Å for La", "note": "The lattice lengths are the unstrained crystal's, and the bare levels the strained film's.", "bare_work_function_eV": 4.49}, "fit": "3 cells of LaSn₃(100) on 3 of Tb(10-11), with [011] along [2-1-1-3], in 70.4 Å² and 66 atoms; the film is strained by +4.3% and −1.6% in the plane and −1.3% along its normal", "values": {"work_of_separation_J_per_m2": 2.75, "shortest_distance_across_A": 3.04, "contact_potential_eV": 1.25}, "standard_errors": {}, "definitions": {"work_of_separation_J_per_m2": "The energy to part the interface into two relaxed slabs, with the film still strained.", "shortest_distance_across_A": "The shortest distance between an atom of the substrate and one of the film.", "contact_potential_eV": "The film's work function less the substrate's, on the bare faces that join."}, "search": ["the learned potential PET-MAD, with D3's dispersion, relaxed 32 placings of 2 pairs of endings, and has a work of separation of 2.77 J/m² for this one", "Tb ends, before relaxing and in one cell of its face, in Tb, Tb at 0.5 Å, Tb at 2.7 Å", "LaSn₃ ends, before relaxing and in one cell of its face, in Sn₂, LaSn at 2.4 Å", "the potential has no spin, and was given Y in place of Tb"], "other_endings": ["in the same DFT with LaSn₃ ending in LaSn, Sn₂ at 2.4 Å, which ranks 0.79 J/m² behind: contact potential +0.04 eV and work of separation 1.97 J/m², with a bare work function of 3.28 eV for LaSn₃ and Sn–Tb nearest across (its joined cell's furthest atom, of Sn, moved 0.92 Å)"], "bonding": "shortest distance across 3.04 Å (Sn–Tb, the film's atom first); contacts within 1.17 times their covalent radii and 0.7 Å of both atoms' shortest: Sn–Tb 34.1 per nm² at 3.04–3.60 Å", "structure": {"cell_A": [[1.818, 6.453, 0.0], [-10.908, 0.0, 0.0], [0.0, 0.0, 38.4]], "symbols": "Tb Tb Tb Tb Tb Tb Tb Tb Tb Tb Tb Tb Tb Tb Tb Tb Tb Tb Tb Tb Tb Tb Tb Tb Tb Tb Tb Tb Tb Tb La Sn Sn Sn La Sn Sn Sn La Sn Sn Sn La Sn Sn Sn La Sn Sn Sn La Sn Sn Sn La Sn Sn Sn La Sn Sn Sn La Sn Sn Sn", "substrate_atoms": 30, "positions_from_the_learned_potential_A": [[-7.27, 1.07, 6.69], [-7.28, 4.54, 7.13], [-5.45, 2.57, 9.3], [-5.46, 6.04, 9.78], [-7.27, 4.1, 12.11], [-5.45, 1.13, 12.57], [-5.57, 5.54, 14.91], [-7.23, 2.54, 15.37], [-5.51, 0.04, 17.56], [-4.91, 3.26, 18.16], [-3.63, 1.07, 6.69], [-3.64, 4.54, 7.13], [-1.82, 2.57, 9.3], [-1.82, 6.04, 9.78], [-3.64, 4.1, 12.11], [-1.82, 1.13, 12.57], [-1.79, 5.62, 14.84], [-3.65, 2.66, 15.13], [-1.8, 1.61, 17.67], [-0.65, 4.88, 18.07], [0.0, 1.07, 6.69], [-0.0, 4.54, 7.13], [-9.09, 2.57, 9.3], [-9.09, 6.04, 9.78], [0.0, 4.1, 12.11], [-9.09, 1.13, 12.57], [-9.12, 5.71, 15.11], [0.14, 2.73, 15.22], [-9.1, 0.8, 17.91], [-8.26, 4.06, 18.54], [-0.64, 5.15, 31.71], [-1.54, 1.92, 31.71], [1.48, 6.23, 29.49], [-3.66, 0.85, 29.5], [-0.63, 5.15, 27.18], [-1.54, 1.92, 27.18], [1.49, 6.22, 24.82], [-3.66, 0.85, 24.82], [-0.63, 5.1, 22.49], [-1.54, 1.88, 22.64], [1.29, 6.39, 20.11], [-3.69, 0.81, 20.12], [-9.12, 0.85, 31.71], [-8.21, 4.07, 31.71], [-7.0, 1.93, 29.49], [0.58, 3.0, 29.5], [-9.12, 0.85, 27.18], [-8.21, 4.07, 27.18], [-6.99, 1.92, 24.82], [0.58, 3.0, 24.82], [-9.12, 0.86, 22.45], [-8.19, 4.08, 22.56], [-6.83, 1.73, 20.09], [0.25, 2.75, 20.09], [-4.88, 3.0, 31.71], [-3.97, 6.22, 31.71], [-2.76, 4.08, 29.49], [-6.09, 5.15, 29.5], [-4.87, 3.0, 27.18], [-3.96, 6.22, 27.18], [-2.75, 4.07, 24.82], [-6.08, 5.15, 24.82], [-4.85, 3.02, 22.48], [-3.96, 6.25, 22.64], [-2.76, 4.1, 20.14], [-5.82, 5.38, 20.12]], "relaxed_positions_A": [[-7.27, 1.07, 6.69], [-7.28, 4.54, 7.13], [-5.45, 2.57, 9.3], [-5.46, 6.04, 9.78], [-7.27, 4.1, 12.11], [-5.45, 1.13, 12.57], [-5.66, 5.6, 14.85], [-7.23, 2.52, 15.37], [-5.57, -0.18, 17.48], [-4.94, 3.08, 18.11], [-3.63, 1.07, 6.69], [-3.64, 4.54, 7.13], [-1.82, 2.57, 9.3], [-1.82, 6.04, 9.78], [-3.64, 4.1, 12.11], [-1.82, 1.13, 12.57], [-1.73, 5.74, 14.81], [-3.6, 2.83, 15.08], [-1.78, 1.63, 17.53], [-0.6, 4.87, 18.03], [0.0, 1.07, 6.69], [-0.0, 4.54, 7.13], [-9.09, 2.57, 9.3], [-9.09, 6.04, 9.78], [0.0, 4.1, 12.11], [-9.09, 1.13, 12.57], [-9.13, 5.72, 15.1], [0.18, 2.74, 15.15], [-9.13, 0.78, 17.92], [-8.23, 4.02, 18.64], [-0.65, 5.09, 31.74], [-1.56, 1.87, 31.74], [1.47, 6.17, 29.51], [-3.68, 0.8, 29.53], [-0.64, 5.09, 27.21], [-1.55, 1.87, 27.21], [1.48, 6.17, 24.85], [-3.67, 0.79, 24.85], [-0.67, 5.07, 22.47], [-1.54, 1.84, 22.64], [1.26, 6.39, 20.05], [-3.69, 0.74, 20.02], [-9.14, 0.79, 31.74], [-8.22, 4.02, 31.74], [-7.01, 1.87, 29.51], [0.57, 2.95, 29.53], [-9.13, 0.79, 27.21], [-8.22, 4.02, 27.21], [-7.01, 1.87, 24.85], [0.57, 2.94, 24.85], [-9.14, 0.8, 22.42], [-8.21, 4.02, 22.67], [-6.82, 1.61, 20.04], [0.18, 2.73, 20.05], [-4.89, 2.94, 31.74], [-3.98, 6.17, 31.74], [-2.77, 4.02, 29.51], [-6.1, 5.1, 29.53], [-4.89, 2.94, 27.21], [-3.98, 6.17, 27.21], [-2.77, 4.02, 24.85], [-6.1, 5.09, 24.85], [-4.86, 2.95, 22.46], [-3.99, 6.19, 22.63], [-2.76, 4.01, 20.05], [-5.75, 5.28, 20.05]], "largest_force_eV_per_A": 0.037}, "notes_on_the_results": {"warnings": ["The joined cell has rearranged, moving an atom of Tb in Tb by 1.4 Å, and another search could end elsewhere."]}, "run_times": ["structure search with the learned potential PET-MAD and D3 (66 atoms): 77 s on 16 vCPUs (AMD EPYC).", "r²SCAN+rVV10 relaxation of a slab in our DFT code, 5 runs (30 to 66 atoms): 42 to 247 s each on 16 vCPUs (AMD EPYC).", "r²SCAN+rVV10 single point of a slab in our DFT code, 5 runs (30 to 66 atoms): 45 to 276 s each on 16 vCPUs (AMD EPYC, Intel Xeon)."]}